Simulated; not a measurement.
{"formula": "Eu2Hf2O7", "space_group": "Fd-3m", "property": "Bader charges", "method": {"name": "r²SCAN, with Bader's analysis of the density", "program": "our DFT code", "known_error": "In our tests on over 100 crystals, our DFT code's and VASP's mean charges of an element differed by 0.01 e in the median, and by about 0.3 e at most, in perchlorates, where our DFT code's match a calculation with all the electrons."}, "notes": ["Sites are numbered by element in the order of the structure's list, and are given only where an element's atoms differ by 0.05 e or more.", "A Bader charge is not an oxidation state: in a salt it's usually smaller, and in an alloy it also counts how the atoms share the space.", "Our own script averages the atoms' charges, and gives any maximum of the density on a bond between two like atoms of a non-metal or metalloid to those atoms.", "The values leave out spin–orbit coupling.", "The remaining notes are on the crystal's structure and ground state.", "r²SCAN puts Eu's filled 4f levels too high, which narrows the gap of a compound of divalent Eu or closes it, and its volume can be 5% too small. It also binds trivalent Eu too weakly, by about 0.6 eV for each Eu atom beyond its usual error, in our test against measurement.", "Beside the open 4f shell of trivalent Ce, Eu or Yb, the gap in r²SCAN usually opens at the 4f levels, and was 4 to 8 times too narrow in our tests on five oxides.", "r²SCAN can choose the wrong magnetic order, or give one to a crystal that really has none."], "caution": "The crystal's structure or ground state is in some doubt; see the notes after the results.", "values": {"mean_charges_e": {"Eu": 2.1, "Hf": 2.72, "O": -1.38}, "charges_of_unlike_sites_e": {"O1": -1.33, "O2": -1.38}, "mean_basin_volumes_Å3": {"Eu": 15.2, "Hf": 9.9, "O": 13.9}}, "structure": {"origin_choice": 2, "cell": {"a": 10.567}, "sites": [["Eu", "16c", 0, 0, 0], ["Hf", "16d", 0.5, 0.5, 0.5], ["O", "8a", 0.125, 0.125, 0.125], ["O", "48f", 0.4151, 0.125, 0.125]], "relaxed_in": "r²SCAN", "starting_structure": "a calculated one from the Materials Project"}, "ground_state": {"method": "r²SCAN", "program": "our DFT code", "energy_above_hull_meV_per_atom": 0, "magnetic_order": "ferromagnetic"}, "notes_on_the_results": {"notes": ["The remaining notes are on the crystal's structure and ground state.", "Its Eu has a moment of about 6 μB, which marks it as trivalent, or nearly so. The real trivalent ion has no moment in its ground state, since its orbital moment, which is left out here, cancels its spin. r²SCAN also puts its one empty majority-spin 4f level at or just above the Fermi level, which closes any real gap or makes it far too narrow."]}, "run_times": {"this_property": ["Our DFT code, r²SCAN single point with Bader charges (22 atoms, 128 k-points, spin-polarised): 75 s on 4 vCPUs (AMD EPYC)."]}}